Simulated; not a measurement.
{"formula": "K2Fe2O(BO3)2", "space_group": "P321", "property": "band gap", "method": {"name": "HSE06, without phonons or spin–orbit coupling", "program": "dft", "known_error": "In our tests on 44 magnetic insulators of 3d metals, HSE06 missed the measured gap, mostly an edge of absorption, by 0.7 eV on average, and was usually too wide."}, "notes": ["The least direct gap is taken within one spin.", "HSE06's band edges were sought on its k-mesh, at points where the ground state's bands lie at or near their edges, and where its own levels pointed to a narrower gap. So a place that symmetry doesn't fix is usually taken from those bands, and is only rough.", "Excitations within a partly filled d shell can absorb light far below this gap.", "Coordinates of k are in the reciprocal axes of the conventional cell.", "The remaining notes are on the crystal's structure and ground state.", "r²SCAN+U can choose the wrong magnetic order, or give one to a crystal that really has none."], "structure": {"cell": {"a": 8.771, "c": 8.58}, "sites": [["K", "3e", 0.3491, 0, 0], ["K", "3f", 0.3226, 0, 0.5], ["Fe", "2c", 0, 0, 0.2112], ["Fe", "2d", "1/3", "2/3", 0.3071], ["Fe", "2d", "1/3", "2/3", 0.731], ["B", "6g", 0.001, 0.6658, 0.7583], ["O", "1a", 0, 0, 0], ["O", "2d", "1/3", "2/3", 0.519], ["O", "6g", 0.0703, 0.8394, 0.2804], ["O", "6g", 0.1009, 0.5863, 0.2411], ["O", "6g", 0.1763, 0.7417, 0.7973]], "relaxed_in": "r²SCAN+U (U = 2.5 eV on Fe)", "starting_structure": "a measured one from the Crystallography Open Database"}, "values": {"band_gap_eV": 4.51, "gap_type": "indirect, but nearly direct", "valence_top_at": "Γ", "conduction_bottom_at": "near k = (0.33, 0.33, 0.33)", "least_direct_gap_eV": 4.53, "least_direct_gap_at": "Γ", "sizes_of_the_largest_moments_within_atomic_spheres_μB": {"Fe": 3.75, "O": 0.1}}, "ground_state": {"method": "r²SCAN+U", "program": "dft", "energy_above_hull_meV_per_atom": 18, "band_gap_eV": 3.34, "magnetic_order": "ferrimagnetic"}, "notes_on_the_results": {"notes": ["Both edges belong to the spin of the positive moments.", "The remaining notes are on the crystal's structure and ground state.", "Its opposed Fe moments are equal, as in an antiferromagnet, and it counts as ferrimagnetic only because no symmetry relates their sites."]}, "run_times": {"this_property": ["HSE06 single point with band energies (39 atoms, 12 k-points, bands at 3 k-points, spin-polarised): 2.5 min on 16 vCPUs (AMD EPYC)."]}}